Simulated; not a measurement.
{"formula": "CaPd2P2", "space_group": "I4/mmm", "property": "surface energy and work function", "of": {"face": "(1 0 1)", "termination": "half a plane of Ca, with Pd at 0.95 Å beneath it as cut"}, "method": {"name": "r²SCAN on a slab", "program": "dft", "known_error": "In our r²SCAN tests, work functions were 0.2 eV too low on average and up to 0.7 (37 faces of 16 crystals), and five elements' mean surface energies within 21% of measurement; compounds' are untested."}, "notes": ["The surface stress is rough: in our test on one face of a metal, it went from 0.8 to 1.9 N/m with the mesh and the thickness.", "The cut leaves half of one plane on each side, and a face that ends in a whole plane can have very different values.", "The cut breaks 18.3 Ca–P (3.12 Å), 18.3 Ca–Pd (3.19 Å), 9.2 Pd–P (2.47 Å) and 9.2 Pd–Pd (2.93 Å) bonds per nm², for the two new faces together.", "The slab is bare and stoichiometric. A learned potential (PET-OMat) chose its cut and starting positions, from which r²SCAN relaxed it. A reconstruction may have been missed, and no other thickness was tried."], "caution": "The crystal's structure or ground state is in some doubt; see the notes after the results.", "values": {"surface_energy_J_per_m2": 1.02, "work_function_eV": 2.5, "tensile_surface_stress_averaged_over_directions_N_per_m": 0.7, "outer_atoms_move_out_from_slab_middle_A": {"Ca": -0.29}}, "structure": {"cell": {"a": 4.143, "c": 9.705}, "sites": [["Ca", "2a", 0, 0, 0], ["Pd", "4d", 0, 0.5, 0.25], ["P", "4e", 0, 0, 0.3884]], "relaxed_in": "r²SCAN", "starting_structure": "a calculated one from the Materials Project", "slab": {"atoms": 40, "thickness_A": 15.2, "surface_cell": {"a": 5.67, "b": 8.15, "gamma": 108.9}}}, "ground_state": {"method": "r²SCAN", "program": "dft", "energy_above_hull_meV_per_atom": 0, "magnetic_order": "none"}, "notes_on_the_results": {"notes": ["Another cut of this face gives 1.05 J/m², as the mean of its two sides.", "The remaining notes are on the crystal's structure and ground state.", "Learned potentials relaxed some other structures of this formula and put them higher, and DFT didn't calculate them, so one may still be lower."]}, "run_times": {"this_property": ["The learned potential PET-OMat, first guess at the structure, which DFT may not use (5 atoms): 11 s on 4 vCPUs (AMD EPYC).", "The learned potential PET-OMat, screening and relaxations of candidate slabs, 3 runs (at most 112 atoms): from 32 s (1 face) to 2.1 min (12 faces) on 16 vCPUs (AMD EPYC), summing to 3.2 min.", "r²SCAN relaxation in a fixed cell, 5 runs (cell with vacuum): from 13 s (15 atoms, 81 k-points, 5 steps) to 62 s (40 atoms, 35 k-points, 5 steps) on 16 vCPUs (AMD EPYC), summing to 3.3 min.", "r²SCAN single point, 6 runs: from 21 s (10 atoms, 1,400 k-points) to 69 s (40 atoms, 70 k-points, cell with vacuum) on 16 vCPUs (AMD EPYC), summing to 4.3 min.", "r²SCAN single point, 4 runs: from 15 s (5 atoms, 14×14×14 k-mesh) to 57 s (5 atoms, 2,600 k-points) on 4 vCPUs (AMD EPYC), summing to 2.5 min.", "Together these used 3.1 vCPU-hours.", "These runs were for 5 cuts of its faces together."]}}